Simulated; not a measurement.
{"formula": "Pt4CuZn5", "space_group": "P4/mmm", "property": "plasma frequency and Fermi velocity", "method": {"name": "r²SCAN", "program": "The DFT code and BoltzTraP2 26.3.1", "known_error": "In our tests on 28 metals, its plasma frequencies missed the measured ones by 13% in the median and were mostly too high, most of all in the magnets Fe and FeSn, at 1.7 and 2.6 times the measured."}, "notes": ["BoltzTraP2 interpolated the bands from 387 irreducible k-points. The sums over the Fermi surface are at 300 K, without spin–orbit coupling. The plasma frequency is Drude's, unscreened. All electrons are taken to have one mean free path λ, which isn't calculated. Correlations that make electrons heavier are left out."], "values": {"plasma_frequency_eV": 6.71, "rms_fermi_velocity_1e5_m_per_s": 10.0, "resistivity_times_mean_free_path_1e-16_ohm_m2": 11.9, "lowest_plasma_frequency_eV": 6.23, "highest_plasma_frequency_eV": 7.57, "resistivity_times_mean_free_path_along_best_axis_1e-16_ohm_m2": 10.4, "resistivity_times_mean_free_path_along_worst_axis_1e-16_ohm_m2": 12.8}, "structure": {"cell": {"a": 2.862, "c": 16.896}, "sites": [["Pt", "2g", 0, 0, 0.1925], ["Pt", "2g", 0, 0, 0.3975], ["Cu", "1a", 0, 0, 0], ["Zn", "1d", 0.5, 0.5, 0.5], ["Zn", "2h", 0.5, 0.5, 0.0922], ["Zn", "2h", 0.5, 0.5, 0.2956]], "relaxed_in": "r²SCAN", "starting_structure": "a calculated one from the Alexandria database"}, "ground_state": {"method": "r²SCAN", "program": "dft", "energy_above_hull_meV_per_atom": 26, "magnetic_order": "none"}, "notes_on_the_results": {"notes": ["The plasma frequency is 6.23 eV in the ab plane and 7.57 along c, with a root mean square of 6.71. On their own k-mesh, these sums have 0.24 states per eV and atom at the Fermi level.", "The resistivity times λ is 12.8 × 10⁻¹⁶ Ω m² in the ab plane and 10.4 along c, with a harmonic mean of 11.9."]}, "run_times": {"this_property": ["r²SCAN single point with band energies (10 atoms, 392 k-points, bands at 70 k-points): 16 s on 4 vCPUs (AMD EPYC).", "r²SCAN single point with band energies, 4 runs (10 atoms, 392 k-points): from 12 s (bands at 162 k-points) to 16 s (bands at 387 k-points) on 16 vCPUs (AMD EPYC), summing to 57 s.", "BoltzTraP2, band interpolation and Boltzmann transport, 3 runs (10 atoms): from 12 s (10 bands, 162 irreducible k-points) to 22 s (12 bands, 70 irreducible k-points) on 4 vCPUs (AMD EPYC), summing to 51 s.", "Together these used 20 vCPU-minutes."]}}